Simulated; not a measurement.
{"formula": "Hf3Ti2Ir3", "space_group": "P6_3/mcm", "property": "electric field gradients and quadrupole couplings", "method": {"name": "r²SCAN", "program": "dft", "known_error": "These runs use the DFT code's usual PAW data, as the ground state did."}, "notes": ["The gradients are for atoms at rest. Vzz is the tensor's principal value of largest size. A coupling is the size of eQVzz/h, for the isotope's tabulated quadrupole moment Q (Stone, IAEA, INDC(NDS)-0833, 2021).", "Spin–orbit coupling is left out, which can move the gradients at and beside Hf and Ir. In our tests it moved some heavy elements' by next to nothing, and Bi's in Bi₂Se₃ by over half.", "The gradients are those of the magnetic state, whose order, uneven filling of the orbitals or slight distortion can give a site a gradient or an asymmetry that the structure's symmetry forbids. Where it makes a site's atoms differ, the largest is given. An NQR line leaves out the hyperfine field of that order, which would split it."], "caution": "Some of these results are doubtful; see the notes after them.", "values": {"sites": {"Hf": {"Vzz_1e21_V_per_m2": -7.03, "asymmetry": 0.97, "isotope": "177Hf", "quadrupole_coupling_size_MHz": 573, "highest_NQR_line_MHz": 110}, "Ti": {"Vzz_1e21_V_per_m2": 3.09, "asymmetry": 0.0, "isotope": "49Ti", "quadrupole_coupling_size_MHz": 18.5, "highest_NQR_line_MHz": 3.96}, "Ir": {"Vzz_1e21_V_per_m2": 2.01, "asymmetry": 0.13, "Vzz_axis": "at right angles to c", "isotope": "191Ir", "quadrupole_coupling_size_MHz": 39.6, "highest_NQR_line_MHz": 19.8}}}, "structure": {"cell": {"a": 7.85, "c": 5.236}, "sites": [["Hf", "6g", 0.2445, 0, 0.25], ["Ti", "4d", "1/3", "2/3", 0], ["Ir", "6g", 0.5963, 0, 0.25]], "relaxed_in": "r²SCAN", "starting_structure": "a guess, made by putting other elements into another crystal's structure, and relaxing or resizing it with learned potentials"}, "ground_state": {"method": "r²SCAN", "program": "dft", "energy_above_hull_meV_per_atom": 0, "magnetic_order": "antiferromagnetic", "kind_of_order_is_decided_in_this_method": false}, "notes_on_the_results": {"notes": ["At Ir, a coarser mesh of k-points changes the gradient by 15%.", "Among the atoms of Ir, Vzz lies along 3 different directions.", "By Löwdin's projections in the DFT code, Ir's d orbitals hold 7.99 electrons, and dxy + dx²−y² − (dxz + dyz)/2 − dz² is −0.02, with z along the axis of Vzz. These counts move charge from anions to cations, so they compare only between sites with like neighbours, and to about 0.03 electron. A positive imbalance makes Vzz more positive, but uneven p orbitals, which aren't counted, often outweigh it.", "The gradient at Ir is less sure than the known error says.", "At Hf and Ti, a coarser mesh of k-points may change the gradient by up to a quarter, or by 0.04 × 10²¹ V/m² where it is small.", "Where the asymmetry is near 1, Vzz's sign and axis say little.", "The remaining notes are on the crystal's structure and ground state.", "The magnetic order is undecided, since the lowest states are too close to rank with confidence. DFT often gives a metal weak moments that the real one lacks, so this one's may not be real."]}, "run_times": {"this_property": ["r²SCAN single point with electric field gradients (16 atoms, 768 k-points, spin-polarised): 2.8 min on 16 vCPUs (Intel Xeon).", "r²SCAN single point with electric field gradients on a coarser k-mesh as a check (16 atoms, 490 k-points, spin-polarised): 13 min on 4 vCPUs (Intel Xeon).", "r²SCAN single point (16 atoms, 490 k-points, spin-polarised): 1.7 min on 16 vCPUs (AMD EPYC).", "Together these used 2.1 vCPU-hours."]}}